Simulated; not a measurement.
{"formula": "Fe3Rh5", "space_group": "Cmmm", "property": "plasma frequency and Fermi velocity", "method": {"name": "r²SCAN", "program": "The DFT code and BoltzTraP2 26.3.1", "known_error": "In our tests on 28 metals, its plasma frequencies missed the measured ones by 13% in the median and were mostly too high, most of all in the magnets Fe and FeSn, at 1.7 and 2.6 times the measured."}, "notes": ["BoltzTraP2 interpolated the bands from 6013 irreducible k-points. The sums over the Fermi surface are at 300 K, without spin–orbit coupling. The plasma frequency is Drude's, unscreened. All electrons are taken to have one mean free path λ, which isn't calculated. Correlations that make electrons heavier are left out.", "These are the figures of the magnetic order that is given, and can change much with that order.", "The remaining notes are on the crystal's structure and ground state.", "r²SCAN puts the magnetic metals Cr, Fe and Co too low in energy beside many of their compounds, so one that has been made can seem unstable, most of all where that element is among its competing phases.", "r²SCAN can give a metal moments that are too large, or that the real one lacks, and can choose the wrong order."], "caution": "The crystal's structure or ground state is in some doubt; see the notes after the results.", "values": {"plasma_frequency_eV": 4.41, "rms_fermi_velocity_1e5_m_per_s": 3.97, "resistivity_times_mean_free_path_1e-16_ohm_m2": 11.6, "lowest_plasma_frequency_eV": 4.17, "highest_plasma_frequency_eV": 4.55, "resistivity_times_mean_free_path_along_best_axis_1e-16_ohm_m2": 11.0, "resistivity_times_mean_free_path_along_worst_axis_1e-16_ohm_m2": 12.5, "spin_polarisation_of_current_percent": 43}, "structure": {"cell": {"a": 6.863, "b": 7.96, "c": 3.96}, "sites": [["Fe", "2a", 0, 0, 0], ["Fe", "4j", 0, 0.2768, 0.5], ["Rh", "2b", 0.5, 0, 0], ["Rh", "4e", 0.25, 0.25, 0], ["Rh", "4h", 0.2197, 0, 0.5]], "relaxed_in": "r²SCAN", "starting_structure": "a calculated one from the Alexandria database"}, "ground_state": {"method": "r²SCAN", "program": "dft", "energy_above_hull_meV_per_atom": 62, "magnetic_order": "ferromagnetic", "kind_of_order_is_decided_in_this_method": false}, "notes_on_the_results": {"notes": ["The plasma frequency is 4.55 eV along c, 4.49 along b and 4.17 along a, with a root mean square of 4.41.", "The resistivity times λ is 11.0 × 10⁻¹⁶ Ω m² along b, 11.3 along c and 12.5 along a, with a harmonic mean of 11.6.", "The mean plasma frequency is 3.72 eV for the majority spin and 2.35 eV for the minority spin, which add in squares. In these sums the two spins have 0.39 and 0.25 states per eV and atom, with root-mean-square velocities of 4.32 and 3.38 × 10⁵ m/s. With one relaxation time, the current's spin polarisation is 43%, in favour of the majority spin.", "The remaining notes are on the crystal's structure and ground state.", "The search of magnetic orders also led to another form, with space group Amm2 and 13.56 Å³ per atom, which is 6 meV per atom lower, and which the energy above the hull doesn't count.", "The magnetic order is undecided, since the lowest states are too close to rank with confidence.", "The ground state leaves out spin–orbit coupling, which is strong on Rh, and can change or remove the moments, and with them the order and any gap."]}, "run_times": {"this_property": ["r²SCAN single point with band energies, 26 runs (8 atoms, 1,000 k-points, spin-polarised): from 14 s (bands at 128 k-points) to 58 s (bands at 462 k-points) on 16 vCPUs, summing to 10 min.", "BoltzTraP2, band interpolation and Boltzmann transport, 4 runs (8 atoms, 16 bands): from 10 s (128 irreducible k-points) to 39 s (2,178 irreducible k-points) on 4 vCPUs (AMD EPYC), summing to 85 s.", "BoltzTraP2, band interpolation and Boltzmann transport (8 atoms, 16 bands, 6,013 irreducible k-points): 3.5 min on 32 vCPUs (AMD EPYC).", "Together these used 4.7 vCPU-hours."]}}